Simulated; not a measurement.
{"formula": "TlAuSnS3", "space_group": "P2_1/m", "property": "electric field gradients and quadrupole couplings", "method": {"name": "r²SCAN+rVV10", "program": "dft", "known_error": "These runs use's own PAW data, which differ from the ground state's."}, "notes": ["The gradients are for atoms at rest. Vzz is the tensor's principal value of largest size. A coupling is the size of eQVzz/h, for the isotope's tabulated quadrupole moment Q (Stone, IAEA, INDC(NDS)-0833, 2021). A site's number counts its element's sites in the structure's order.", "Spin–orbit coupling is left out, which can move the gradients at and beside Tl, Au and Sn. In our tests it moved some heavy elements' by next to nothing, and Bi's in Bi₂Se₃ by over half.", "We haven't compared a gradient at Tl with measurement, so the known error doesn't cover it.", "The remaining notes are on the crystal's structure and ground state.", "Without spin–orbit coupling, a narrow gap in r²SCAN+rVV10 of a compound of Sb, Te, Hg or Tl can be too wide as well as too narrow."], "structure": {"cell": {"a": 8.799, "b": 3.796, "c": 9.777, "beta": 111.12}, "sites": [["Tl", "2e", 0.2048, 0.25, 0.1793], ["Au", "2e", 0.5549, 0.25, 0.9021], ["Sn", "2e", 0.8442, 0.25, 0.3383], ["S", "2e", 0.3558, 0.25, 0.67], ["S", "2e", 0.8173, 0.25, 0.0769], ["S", "2e", 0.9328, 0.25, 0.6181]], "relaxed_in": "r²SCAN+rVV10", "starting_structure": "a calculated one from the Open Quantum Materials Database"}, "values": {"sites": {"Tl": {"Vzz_1e21_V_per_m2": -10.2, "asymmetry": 0.51}, "Au": {"Vzz_1e21_V_per_m2": -48.4, "asymmetry": 0.03, "Vzz_axis": "towards a neighbouring S", "isotope": "197Au", "quadrupole_coupling_size_MHz": 640, "highest_NQR_line_MHz": 320}, "Sn": {"Vzz_1e21_V_per_m2": -7.21, "asymmetry": 0.49}, "S1": {"Vzz_1e21_V_per_m2": -8.4, "asymmetry": 0.02, "isotope": "33S", "quadrupole_coupling_size_MHz": 14.1, "highest_NQR_line_MHz": 7.04}, "S2": {"Vzz_1e21_V_per_m2": -14.7, "asymmetry": 0.72, "isotope": "33S", "quadrupole_coupling_size_MHz": 24.7, "highest_NQR_line_MHz": 13.4}, "S3": {"Vzz_1e21_V_per_m2": -4.58, "asymmetry": 0.55, "isotope": "33S", "quadrupole_coupling_size_MHz": 7.68, "highest_NQR_line_MHz": 4.03}}}, "ground_state": {"method": "r²SCAN+rVV10", "program": "dft", "energy_above_hull_meV_per_atom": 55, "magnetic_order": "none"}, "notes_on_the_results": {"notes": ["By Löwdin's projections in the DFT code, Au's d orbitals hold 9.64 electrons, and dxy + dx²−y² − (dxz + dyz)/2 − dz² is +0.22, with z along the axis of Vzz. These counts move charge from anions to cations, so they compare only between sites with like neighbours, and to about 0.03 electron. A positive imbalance makes Vzz more positive, but uneven p orbitals, which aren't counted, often outweigh it.", "The gradient at Au is less sure than the known error says. Those of linear gold(I) were 11 to 38% too small, and those of square-planar gold(III) up to 1.9 mm/s off, most of all where the measured one is near zero."]}, "run_times": {"this_property": ["r²SCAN+rVV10 single point with electric field gradients (12 atoms, 120 k-points): 14 s on 4 vCPUs (Intel Xeon).", "r²SCAN+rVV10 single point (12 atoms, 120 k-points): 6 s on 16 vCPUs (AMD EPYC).", "Together these used 2.5 vCPU-minutes."]}}